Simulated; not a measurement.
{"formula": "Sb2Te2Se", "space_group": "R3m", "property": "band gap under pressure", "method": {"name": "r²SCAN+rVV10, from cells of slightly less and more volume with the shape and atoms relaxed, at 0 K", "program": "dft", "known_error": "In our tests of r²SCAN on nine mostly stiff crystals without moments, the gap's dE/d ln V was on average 1.0 eV from the measured one and its dE/dP 7 meV per GPa, though a soft crystal's error per GPa can be many times that."}, "notes": ["Its molecules, chains or layers are only weakly bound to one another, so the modulus, and any slope per GPa, is rough.", "The remaining notes are on the crystal's structure and ground state.", "The ground state's two gaps alone don't show whether spin–orbit coupling has inverted the bands.", "Without spin–orbit coupling, a narrow gap in r²SCAN+rVV10 of a compound of Sb, Te, Hg or Tl can be too wide as well as too narrow.", "With spin–orbit coupling a gap in r²SCAN+rVV10 is usually too narrow, unless the bands are inverted, so it needn't be nearer the real one than the gap without."], "caution": "Some of these results are doubtful; see the notes after them.", "values": {"gap_slope_with_pressure_meV_per_GPa": -148, "gap_slope_with_log_volume_eV": 4.57, "least_direct_gap_slope_with_log_volume_eV": 2.62, "hydrostatic_bulk_modulus_GPa": 30.8}, "measured": ["Measured on Sb2Te2Se (R-3m): bulk modulus 44 GPa (powder, high-pressure X-ray diffraction)."], "structure": {"cell": {"a": 4.202, "c": 30.187}, "sites": [["Sb", "3a", 0, 0, 0], ["Sb", "3a", 0, 0, 0.1995], ["Te", "3a", 0, 0, 0.3906], ["Te", "3a", 0, 0, 0.5986], ["Se", "3a", 0, 0, 0.8178]], "relaxed_in": "r²SCAN+rVV10", "starting_structure": "a calculated one from the Alexandria database"}, "ground_state": {"method": "r²SCAN+rVV10", "program": "dft", "energy_above_hull_meV_per_atom": 30, "band_gap_eV": 0.46, "band_gap_with_spin_orbit_eV": 0.16, "magnetic_order": "none"}, "notes_on_the_results": {"notes": ["With 2% less and more volume (steps of 0.02 in ln V), and the shape and atoms relaxed, the pressure changes by +0.68 and −0.55 GPa, which is a bulk modulus of 30.8 GPa. Each 1% of volume changes a by 0.17% and c by 0.66%.", "The r²SCAN+rVV10 gap changes by −91 meV when squeezed and by +92 meV when stretched, so dE/d ln V is 4.57 eV and dE/dP is −148.5 meV per GPa.", "The least direct gap changes by −60 meV when squeezed and by +45 meV when stretched, so its dE/d ln V is 2.62 eV and its dE/dP is −85.0 meV per GPa.", "Spin–orbit coupling more than halves the gap in r²SCAN+rVV10, so these values, which leave it out, may be far off.", "The remaining notes are on the crystal's structure and ground state.", "The crystal lies 30 meV per atom above another structure of this formula, a measured one (COD 9007591) in space group R-3m."]}, "run_times": {"this_property": ["r²SCAN+rVV10 relaxation in a fixed cell, 7 runs (5 atoms, 338 k-points): from 6 s (1 step) to 18 s (5 steps) on 16 vCPUs (AMD EPYC), summing to 80 s.", "r²SCAN+rVV10 single point with band energies, 3 runs (5 atoms, bands at 36 k-points): from 11 s (169 k-points) to 13 s (200 k-points) on 4 vCPUs (AMD EPYC), summing to 36 s.", "Together these used 24 vCPU-minutes."]}}